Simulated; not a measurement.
{"material": "amorphous SiO₂/largely crystalline HfO₂ with an oxide layer of 75% Zr and 25% La", "family": "dipole layers between amorphous silica and largely crystalline hafnia", "design": {"dopant": "La", "codopant": "Zr", "share": 75}, "added_cations_1e14_per_cm2": {"La": 1.81, "Zr": 5.44}, "method": "Learned potentials made this structure. NEP89 quenched the two films, and PET-MAD relaxed them, and then, with every mass set to 25 u, melted the middle of the stack at 5000 K, held it at 3200 K for 4.5 ps, cooled it to 1400 K in 9 ps and then to 100 K, and relaxed it. r²SCAN at 500 eV (PAW, Γ point, dipole correction) then relaxed it for up to 12 steps, towards 0.12 eV/Å. Atoms tagged 0 stayed where the potentials put them, and those tagged 2 moved as one body. The undoped stacks' and crystalline oxides' values were calculated beforehand in the DFT code, with the same PAW files. A threshold shift is the vacuum step of a blank, which is the same stack with a layer of HfO₂, less this stack's.", "check_against_measurements": "This method missed its check: for six elements, differences between mean shifts were 0.32 V off, where 0.25 was allowed and predicting no change gives 0.44. That supports a large change's direction, and not its size. The other quantities are unchecked. No measured shift was compared for Zr.", "limits": "There is no silicon channel, gate metal or fixed charge, and the layer was put at the interface by hand. The potentials have no explicit long-range electrostatics. PET-MAD's energies favour large dipoles more than r²SCAN's do, so it probably exaggerates differences between layers. The slab's free faces can set its gap. The melt's height is fixed by an assumed volume for each oxide, which the added thickness mostly repeats.", "note": "This is one small glass. Its step scatters from glass to glass by 0.6 to 1.2 V, depending on the layer, so only the mean of many is a prediction. A state's shares are as the DFT code divides it among the atoms, and another division would give other shares.", "zero_of_the_shifts": "The blank only adds HfO₂ to HfO₂, which should shift nothing, yet its vacuum step lies 0.26 ± 0.05 V from that of the stack with no layer, for an unknown cause. So the zero of these shifts is unsure by about that much, and those from the blank were mostly more negative than the measured ones. This layer's mean shift is negative from the blank and positive from the stack with no layer, so the calculation doesn't show which way it moves a threshold.", "threshold_shift_of_all_cells_V": {"mean": -0.254, "standard_error": 0.067, "cells": 128, "mean_from_the_stack_with_no_layer": 0.01}, "r2SCAN": {"vacuum_step_hafnia_less_silica_eV": -1.186, "slab_gap_eV": 4.244, "highest_filled_state_shares": {"Si": 0.0, "O": 0.94, "Hf": 0.04, "Zr": 0.0, "La": 0.02}, "lowest_empty_state_shares": {"Si": 0.0, "O": 0.4, "Hf": 0.45, "Zr": 0.1, "La": 0.05}, "threshold_shift_V": -0.593, "largest_force_left_eV_per_angstrom": 0.396, "dopants": {"La": {"effective_coordination_number": 3.03, "oxygen_bond_angstrom": 2.272, "share_of_its_oxygens_on_Si": 0.14, "share_of_its_oxygens_on_Hf": 0.43}, "Zr": {"effective_coordination_number": 5.73, "oxygen_bond_angstrom": 2.098, "share_of_its_oxygens_on_Si": 0.37, "share_of_its_oxygens_on_Hf": 0.44}}, "Si_O_Si_bridges": 43, "oxygens_on_one_Si": 10, "O_O_bonds": 0}, "structure_from_the_learned_potentials": {"cell_angstrom": [10.5, 10.5, 29.0], "elements": "Si O O Si O O O O O O O O O O Si O O O O Si O Si O Si O O O Si O O Si O Si Si O O O O O Si O O Si Si Si Si Si O O O O O O Si Si O O O Si Si Si Si O O O O O O Si Si O O O O O Hf O O Hf Hf O O O Hf Hf O Hf O Hf O O Hf O O O O O O O O O O Hf Hf O Hf O Hf Hf Hf O O Hf O O O O O O O O Hf O O O O O O Hf O O Hf O Hf Hf O Hf O Hf Hf Hf O O O O O Zr Zr O Zr O O O Zr O O O O O O O Zr La Zr O O La", "tags": "01100000110010110111111101010010011001101110101111100110110000110000011012222112121222122211122222122121112111112111221112112121122211112221212211111111111111111111111", "positions_angstrom": [[5.218, 5.362, 7.822], [1.891, 4.708, 18.361], [8.1, 3.68, 9.268], [4.324, 3.213, 5.933], [1.137, 1.319, 5.748], [6.629, 0.207, 5.951], [0.399, 10.289, 7.903], [4.559, 6.758, 7.263], [1.549, 5.569, 8.668], [1.624, 1.555, 11.829], [2.836, 3.386, 5.291], [2.194, 7.564, 6.479], [0.864, 8.086, 9.686], [7.838, 1.337, 8.068], [1.589, 3.913, 8.921], [9.668, 5.949, 9.792], [4.456, 1.588, 6.062], [9.083, 9.304, 9.583], [6.351, 6.884, 11.127], [7.014, 1.296, 14.231], [5.304, 5.312, 9.394], [4.286, 9.941, 9.272], [3.366, 0.559, 9.996], [5.812, 2.687, 11.677], [0.028, 6.51, 5.33], [1.061, 0.166, 14.391], [10.154, 7.907, 7.484], [0.73, 6.472, 9.8], [5.563, 3.87, 5.057], [4.366, 4.037, 7.355], [2.474, 4.975, 11.585], [4.326, 9.26, 6.11], [7.028, 4.199, 5.758], [9.379, 4.61, 8.886], [9.928, 9.986, 12.09], [3.38, 8.829, 8.475], [7.637, 2.713, 5.967], [5.164, 9.143, 10.381], [4.252, 2.307, 11.828], [1.472, 2.885, 6.027], [3.933, 5.707, 11.615], [7.432, 9.372, 11.579], [6.086, 8.452, 11.535], [0.607, 7.782, 6.16], [1.001, 4.065, 14.245], [0.201, 0.11, 6.281], [8.76, 10.077, 10.972], [6.063, 4.3, 11.731], [1.367, 6.131, 11.25], [6.741, 2.154, 12.896], [3.494, 10.402, 12.512], [1.792, 2.91, 7.619], [9.182, 0.542, 5.97], [5.42, 5.576, 10.966], [7.763, 2.08, 9.506], [9.522, 5.233, 7.38], [6.311, 2.114, 10.237], [2.461, 3.878, 10.32], [10.381, 8.952, 8.716], [7.81, 1.194, 6.466], [5.103, 0.162, 6.503], [3.623, 8.076, 7.049], [0.05, 3.55, 9.276], [8.652, 1.185, 10.576], [5.194, 0.178, 8.111], [0.514, 9.245, 5.446], [6.644, 5.122, 7.054], [0.252, 3.848, 5.554], [9.777, 5.136, 5.793], [3.143, 1.112, 11.528], [2.096, 4.521, 13.078], [8.309, 4.967, 5.071], [5.972, 7.126, 17.988], [5.48, 8.49, 22.119], [5.481, 5.771, 21.934], [1.983, 7.026, 23.516], [1.982, 5.772, 21.934], [3.953, 2.17, 16.826], [9.024, 6.121, 19.824], [5.478, 1.77, 23.508], [7.201, 9.856, 20.103], [3.728, 0.477, 23.872], [3.611, 9.985, 20.332], [7.229, 9.608, 22.404], [0.23, 4.363, 22.422], [1.977, 3.245, 22.126], [3.996, 7.782, 17.558], [7.226, 2.918, 23.942], [8.977, 1.77, 23.51], [8.98, 3.249, 22.129], [10.47, 1.506, 16.383], [3.604, 3.456, 18.393], [7.251, 1.899, 20.324], [7.229, 8.172, 23.938], [1.973, 0.522, 21.921], [8.984, 5.776, 21.94], [8.976, 0.523, 21.921], [1.982, 8.492, 22.118], [0.286, 7.175, 19.892], [0.228, 2.917, 23.943], [5.478, 0.519, 21.92], [7.845, 6.348, 15.502], [3.73, 4.36, 22.414], [1.982, 0.709, 19.748], [0.106, 4.604, 20.29], [5.611, 5.961, 19.752], [3.731, 8.174, 23.937], [2.122, 6.157, 19.765], [7.122, 3.15, 18.832], [0.21, 3.437, 18.669], [7.367, 4.625, 20.226], [3.717, 4.67, 20.244], [5.481, 7.024, 23.517], [7.285, 7.161, 20.088], [3.947, 7.116, 19.614], [0.305, 5.358, 15.011], [7.226, 0.476, 23.877], [3.733, 5.729, 23.889], [6.039, 1.566, 18.191], [5.12, 9.664, 18.231], [1.82, 2.258, 18.187], [3.731, 9.609, 22.4], [5.52, 4.349, 18.375], [3.796, 1.939, 19.728], [7.231, 5.729, 23.894], [8.839, 2.268, 18.228], [8.981, 8.495, 22.126], [0.256, 9.857, 20.229], [9.01, 0.776, 19.883], [5.48, 3.244, 22.123], [0.238, 5.73, 23.898], [1.976, 1.77, 23.509], [0.188, 1.921, 20.04], [5.335, 0.524, 19.839], [7.234, 8.67, 18.4], [8.942, 7.486, 18.156], [0.232, 9.61, 22.402], [0.225, 0.476, 23.878], [8.983, 7.027, 23.523], [0.338, 8.676, 18.354], [7.23, 4.363, 22.42], [4.929, 8.411, 15.796], [3.728, 2.918, 23.938], [0.235, 8.173, 23.936], [9.17, 10.112, 18.212], [10.347, 3.168, 13.526], [0.089, 1.23, 13.09], [9.509, 6.254, 16.376], [5.768, 0.271, 14.431], [5.315, 0.502, 16.522], [1.842, 3.086, 15.227], [5.483, 8.264, 13.022], [7.202, 9.885, 16.71], [4.057, 9.346, 14.061], [1.665, 10.224, 18.003], [6.967, 1.996, 15.749], [2.651, 7.947, 14.045], [8.567, 0.758, 14.289], [2.016, 7.531, 18.111], [9.282, 4.904, 18.037], [4.025, 6.058, 16.608], [1.998, 1.336, 16.227], [0.61, 8.344, 13.973], [8.668, 0.879, 16.515], [10.477, 8.075, 16.215], [3.438, 10.46, 15.725], [5.576, 6.376, 15.11]]}, "structure_after_r2SCAN": {"cell_angstrom": [10.5, 10.5, 29.0], "elements": "Si O O Si O O O O O O O O O O Si O O O O Si O Si O Si O O O Si O O Si O Si Si O O O O O Si O O Si Si Si Si Si O O O O O O Si Si O O O Si Si Si Si O O O O O O Si Si O O O O O Hf O O Hf Hf O O O Hf Hf O Hf O Hf O O Hf O O O O O O O O O O Hf Hf O Hf O Hf Hf Hf O O Hf O O O O O O O O Hf O O O O O O Hf O O Hf O Hf Hf O Hf O Hf Hf Hf O O O O O Zr Zr O Zr O O O Zr O O O O O O O Zr La Zr O O La", "tags": "01100000110010110111111101010010011001101110101111100110110000110000011012222112121222122211122222122121112111112111221112112121122211112221212211111111111111111111111", "positions_angstrom": [[5.218, 5.362, 7.822], [1.979, 4.672, 17.994], [8.124, 3.682, 9.27], [4.324, 3.213, 5.933], [1.137, 1.319, 5.748], [6.629, 0.207, 5.951], [0.399, 10.289, 7.903], [4.559, 6.758, 7.263], [1.56, 5.582, 8.633], [1.715, 1.442, 11.902], [2.836, 3.386, 5.291], [2.194, 7.564, 6.479], [0.883, 8.095, 9.675], [7.838, 1.337, 8.068], [1.601, 3.926, 8.895], [9.696, 5.959, 9.792], [4.456, 1.588, 6.062], [9.087, 9.293, 9.582], [6.402, 6.907, 11.029], [7.054, 1.191, 13.954], [5.278, 5.294, 9.387], [4.279, 9.957, 9.25], [3.352, 0.614, 9.899], [5.804, 2.731, 11.567], [0.028, 6.51, 5.33], [1.7, -0.351, 14.087], [10.154, 7.907, 7.484], [0.754, 6.482, 9.763], [5.563, 3.87, 5.057], [4.366, 4.037, 7.355], [2.514, 4.969, 11.527], [4.326, 9.26, 6.11], [7.028, 4.199, 5.758], [9.392, 4.617, 8.89], [10.04, 9.924, 12.025], [3.38, 8.829, 8.475], [7.637, 2.713, 5.967], [5.221, 9.161, 10.294], [4.245, 2.385, 11.75], [1.472, 2.885, 6.027], [3.968, 5.709, 11.621], [7.469, 9.374, 11.572], [6.111, 8.476, 11.461], [0.607, 7.782, 6.16], [0.975, 3.822, 14.036], [0.201, 0.11, 6.281], [8.804, 10.086, 10.979], [6.094, 4.339, 11.693], [1.419, 6.16, 11.214], [6.765, 2.171, 12.73], [3.817, 10.359, 12.276], [1.792, 2.91, 7.619], [9.182, 0.542, 5.97], [5.448, 5.614, 10.935], [7.774, 2.081, 9.495], [9.522, 5.233, 7.38], [6.283, 2.158, 10.131], [2.499, 3.894, 10.265], [10.381, 8.952, 8.716], [7.81, 1.194, 6.466], [5.103, 0.162, 6.503], [3.623, 8.076, 7.049], [0.072, 3.57, 9.276], [8.632, 1.172, 10.564], [5.194, 0.178, 8.111], [0.514, 9.245, 5.446], [6.644, 5.122, 7.054], [0.252, 3.848, 5.554], [9.777, 5.136, 5.793], [3.22, 1.102, 11.468], [2.065, 4.45, 12.969], [8.309, 4.967, 5.071], [6.105, 7.044, 17.694], [5.632, 8.488, 21.75], [5.633, 5.769, 21.566], [2.135, 7.024, 23.148], [2.134, 5.77, 21.566], [4.1, 2.111, 16.402], [9.106, 6.084, 19.498], [5.63, 1.768, 23.139], [7.37, 9.876, 19.778], [3.88, 0.475, 23.504], [3.755, 9.999, 19.955], [7.381, 9.606, 22.036], [0.382, 4.361, 22.053], [2.129, 3.243, 21.757], [4.146, 7.683, 17.238], [7.378, 2.915, 23.573], [9.128, 1.768, 23.142], [9.131, 3.246, 21.761], [10.593, 0.915, 15.496], [3.747, 3.498, 17.889], [7.582, 1.967, 19.904], [7.381, 8.17, 23.57], [2.125, 0.52, 21.552], [9.136, 5.774, 21.572], [9.128, 0.521, 21.553], [2.134, 8.49, 21.749], [0.392, 7.136, 19.504], [0.379, 2.915, 23.575], [5.63, 0.517, 21.552], [7.822, 6.14, 15.144], [3.881, 4.358, 22.046], [2.126, 0.694, 19.383], [0.26, 4.609, 19.938], [5.723, 5.885, 19.39], [3.883, 8.172, 23.568], [2.25, 6.123, 19.404], [7.428, 3.174, 18.386], [0.356, 3.411, 18.354], [7.497, 4.616, 19.867], [3.85, 4.637, 19.832], [5.632, 7.022, 23.148], [7.401, 7.161, 19.785], [4.072, 7.09, 19.316], [0.288, 5.038, 14.9], [7.378, 0.474, 23.509], [3.885, 5.727, 23.521], [6.29, 1.53, 17.864], [5.352, 9.59, 17.961], [1.898, 2.207, 17.736], [3.882, 9.606, 22.032], [5.71, 4.212, 18.046], [3.93, 1.918, 19.23], [7.382, 5.727, 23.526], [9.138, 2.11, 17.722], [9.132, 8.493, 21.758], [0.406, 9.829, 19.869], [9.199, 0.717, 19.508], [5.632, 3.242, 21.754], [0.39, 5.728, 23.529], [2.128, 1.768, 23.14], [0.365, 1.914, 19.709], [5.481, 0.539, 19.485], [7.327, 8.613, 18.116], [9.016, 7.36, 17.802], [0.383, 9.608, 22.034], [0.377, 0.473, 23.509], [9.134, 7.025, 23.154], [0.435, 8.55, 17.959], [7.381, 4.36, 22.051], [5.012, 8.155, 15.472], [3.879, 2.916, 23.57], [0.386, 8.171, 23.568], [9.277, 9.97, 17.865], [10.323, 2.951, 13.296], [0.282, 0.986, 13.264], [9.455, 6.095, 16.069], [5.769, 0.233, 14.216], [5.491, 0.478, 16.27], [1.828, 2.728, 14.865], [5.46, 8.223, 12.902], [7.328, 9.753, 16.344], [3.948, 9.274, 13.913], [1.682, 10.2, 17.643], [7.13, 1.894, 15.468], [2.835, 7.622, 13.772], [8.548, 0.555, 13.948], [2.16, 7.508, 17.768], [9.211, 4.716, 17.765], [4.118, 5.826, 16.502], [2.155, 1.02, 15.968], [0.786, 7.983, 13.594], [8.77, 0.671, 16.138], [10.541, 7.845, 15.858], [3.651, 10.166, 15.79], [5.52, 6.196, 14.676]]}, "run_times": ["melt and quench of 2 cells with the learned potential PET-MAD, 64 runs (167 atoms): 2,457 to 5,868 s each on 4 vCPUs (AMD EPYC, Intel Xeon).", "r²SCAN relaxation, 128 runs (167 atoms): 83 to 925 s each on 16 vCPUs (AMD EPYC, Intel Xeon).", "HSE06 single point, 4 runs (167 atoms): 431 to 597 s each on 16 vCPUs (AMD EPYC)."]}